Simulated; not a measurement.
{"formula": "Sr2NI", "space_group": "P6_3/mmc", "property": "Bader charges", "method": {"name": "r²SCAN+rVV10, with Bader's analysis of the density", "program": "our DFT code", "known_error": "In our tests on over 100 crystals, our DFT code's and VASP's mean charges of an element differed by 0.01 e in the median, and by about 0.3 e at most, in perchlorates, where our DFT code's match a calculation with all the electrons."}, "notes": ["A Bader charge is not an oxidation state: in a salt it's usually smaller, and in an alloy it also counts how the atoms share the space.", "Our own script averages the atoms' charges, and gives any maximum of the density on a bond between two like atoms of a non-metal or metalloid to those atoms.", "The values leave out spin–orbit coupling.", "The remaining notes are on the crystal's structure and ground state.", "The gap in r²SCAN+rVV10 is typically 20 to 30% too narrow, by our tests."], "values": {"mean_charges_e": {"Sr": 1.42, "N": -2.01, "I": -0.82}, "mean_basin_volumes_Å3": {"Sr": 19.5, "N": 23.8, "I": 43.5}}, "structure": {"cell": {"a": 3.994, "c": 15.401}, "sites": [["Sr", "4f", "1/3", "2/3", 0.5851], ["N", "2a", 0, 0, 0], ["I", "2c", "1/3", "2/3", 0.25]], "relaxed_in": "r²SCAN+rVV10", "starting_structure": "a calculated one from the Open Quantum Materials Database"}, "ground_state": {"method": "r²SCAN+rVV10", "program": "our DFT code", "energy_above_hull_meV_per_atom": 0, "magnetic_order": "none"}, "run_times": {"this_property": ["Our DFT code, r²SCAN+rVV10 single point with Bader charges (8 atoms, 300 k-points): 19 s on 4 vCPUs (Intel Xeon)."]}}